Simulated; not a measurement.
{"material": "monolayer BiOI on HfN(100)", "family": "contacts to monolayer semiconductors", "design": {"channel": "BiOI", "contact": "HfN", "face": null}, "system": "monolayer BiOI on HfN(100)", "channel": "BiOI", "contact": "HfN", "contact_structure": "rock salt", "contact_face": "(100)", "method": "One unstrained sheet on a slab of the contact, relaxed in r²SCAN+rVV10 by our DFT code, with 0.1 eV of Gaussian smearing, from a structure that the learned potential PET-MAD had chosen and relaxed. The Fermi level and the electrostatic potential are from r²SCAN+rVV10 single points in our DFT code. The work of separation is from r²SCAN+rVV10 single points on the whole and its two parts, in our DFT code. The free sheet's HSE06 band edges, from our DFT code, with spin–orbit shifts from HSE06 runs with and without the coupling in our DFT code, are placed by the electrostatic potential at the sheet's innermost atoms. The values are the cells' weighted mean. The check against measurements used spin–orbit shifts from r²SCAN+rVV10 in VASP, and wasn't repeated with the shifts that are used here.", "check_against_measurements": {"summary": "Against published spectra of 18 monolayers on clean conductors (such as those of Bruix et al.), hole barriers were 0.20 eV off (root mean square, and 0.64 at worst), and the change from one channel to another 0.13 eV off, while three monolayer transistors' electron barriers (Xing et al. and Liu et al.) were 0.16 to 0.63 eV under the calculated ones. The change from one contact to another is much less sure: in those spectra it was 0.23 eV off, no better than predicting no change (0.20), and in devices, mostly of thicker flakes that were calculated as one sheet, it was 0.34 eV off against 0.42, a gain that rests on one laboratory's series, with only 5 of 14 large calculated changes measured at half their size or more. One more measured contact gave no result, as its relaxation didn't settle. A later comparison, with one spectrum each of MoSSe, WSSe, PtTe₂, phosphorene, arsenene and PbI₂ (such as that of Sakano et al.), was worse: their hole barriers were 0.38 eV off (0.73 for phosphorene), and a change of channel 0.41 eV, against 0.73 for predicting none. Beyond those, only the dichalcogenides of Mo and W, PtSe₂, InSe and GaSe were compared. The other properties, the metallic compounds and most of the other contacts weren't.", "properties": {"electron barrier": {"bar": "missed, with an error of 0.23 eV in a change of contact in spectra, against 0.20 for predicting no change, though it met the bar in devices and, over all the spectra, for a change of channel", "least_change_taken_as_resolved": "0.45 eV"}, "hole barrier": {"bar": "missed, with an error of 0.23 eV in a change of contact in spectra, against 0.20 for predicting no change, though it met the bar in devices and, over all the spectra, for a change of channel", "least_change_taken_as_resolved": "0.45 eV"}}, "failed": {"a barrier's change between two contacts, against spectra": "an error in a change of 0.23 eV, against a bar of 0.40 and 0.20 for predicting no change, though it beat that against devices"}}, "limits": "This is an ideal, clean and static contact to an undoped sheet, unlike a metal that is evaporated straight onto one. The free sheet's edges are moved rigidly, which leaves out the contact's screening of the gap and the mixing of their states. Barriers read from transistors can be far lower. Only pure Fe, Co and Ni have spin, and no charge density wave is looked for, though a contact's free top layer can relax into one. The sheet can shift one thin slab's work function by up to about 0.3 eV.", "caution": "Some of these results are doubtful; see the notes after them.", "definitions": "The electron barrier is the sheet's conduction edge less the Fermi level, and the hole barrier the Fermi level less its valence edge. The spacing is between the two facing planes of atoms. The work of separation parts the two without letting either relax.", "free_sheet": {"structure": "matlockite type", "lattice_A": [3.984, 3.984], "ionisation_energy_eV": 6.767, "electron_affinity_eV": 4.824}, "values": {"electron_barrier_eV": -0.93, "hole_barrier_eV": 2.873, "work_function_of_slab_underside_eV": 2.247, "vacuum_level_change_on_adding_sheet_eV": 1.706, "rigid_work_of_separation_J_per_m2": 1.009, "spacing_between_outer_planes_A": 3.026}, "cells": [{"contact_thickness": "4 planes", "contact_strains": [-0.0133, -0.0133], "area_A2": 79.38, "weight": 0.5, "values": {"electron_barrier_eV": -0.903, "hole_barrier_eV": 2.847, "work_function_of_slab_underside_eV": 2.236, "vacuum_level_change_on_adding_sheet_eV": 1.75, "rigid_work_of_separation_J_per_m2": 1.055, "spacing_between_outer_planes_A": 3.005}, "largest_force_eV_per_A": 0.039, "structure_from_learned_potential": {"cell_A": [[3.984, 7.969, 0.0], [-7.969, 3.984, 0.0], [0.0, 0.0, 30.351]], "symbols": ["Bi", "I", "Bi", "O", "O", "I", "Bi", "I", "Bi", "O", "O", "I", "Bi", "I", "Bi", "O", "O", "I", "Bi", "I", "Bi", "O", "O", "I", "Bi", "I", "Bi", "O", "O", "I", "Hf", "Hf", "Hf", "Hf", "Hf", "Hf", "Hf", "Hf", "N", "N", "N", "N", "N", "N", "N", "N", "Hf", "Hf", "Hf", "Hf", "Hf", "Hf", "Hf", "Hf", "N", "N", "N", "N", "N", "N", "N", "N", "Hf", "Hf", "Hf", "Hf", "Hf", "Hf", "Hf", "Hf", "N", "N", "N", "N", "N", "N", "N", "N", "Hf", "Hf", "Hf", "Hf", "Hf", "Hf", "Hf", "Hf", "N", "N", "N", "N", "N", "N", "N", "N"], "positions_A": [[-3.949, 4.369, 21.492], [-1.952, 6.355, 23.351], [-1.956, 6.363, 19.079], [-3.942, 6.365, 20.227], [-1.963, 4.372, 20.231], [-4.073, 4.476, 17.003], [-3.95, 8.353, 21.492], [-1.952, 10.339, 23.351], [-1.957, 10.348, 19.069], [-3.946, 10.341, 20.227], [-1.95, 8.346, 20.227], [-3.855, 8.415, 16.991], [0.036, 0.384, 21.498], [2.029, 2.374, 23.35], [2.019, 2.375, 19.079], [0.028, 2.365, 20.24], [2.023, 0.385, 20.23], [0.017, 0.311, 17.034], [0.034, 4.374, 21.496], [2.027, 6.353, 23.35], [2.03, 6.358, 19.08], [0.032, 6.357, 20.233], [2.032, 4.366, 20.238], [0.002, 4.243, 17.064], [0.031, 8.357, 21.492], [2.028, 10.342, 23.35], [2.029, 10.342, 19.082], [0.038, 10.348, 20.238], [2.032, 8.342, 20.229], [0.13, 8.364, 17.021], [0.989, 6.992, 13.846], [1.994, 3.989, 13.847], [-3.011, 8.96, 13.879], [-1.994, 5.972, 13.82], [-0.976, 2.998, 13.847], [0.008, 0.007, 13.902], [-4.965, 4.962, 13.881], [-3.986, 1.978, 13.857], [1.014, 2.0, 13.932], [-5.972, 2.975, 13.95], [-2.964, 3.971, 13.888], [-1.983, 1.009, 13.914], [-4.994, 9.974, 13.926], [-3.985, 6.954, 13.894], [-1.017, 7.961, 13.892], [0.005, 5.001, 13.875], [-1.992, 0.996, 11.594], [2.988, 5.977, 11.594], [-5.977, 2.988, 11.594], [-0.996, 7.969, 11.594], [0.0, 4.981, 11.594], [0.996, 1.992, 11.594], [-3.984, 6.973, 11.594], [-2.988, 3.984, 11.594], [1.992, 3.984, 11.71], [-4.981, 4.981, 11.71], [-1.992, 5.977, 11.71], [-0.996, 2.988, 11.71], [0.0, 0.0, 11.71], [-2.988, 8.965, 11.71], [-3.984, 1.992, 11.71], [0.996, 6.973, 11.71], [-0.996, 2.988, 9.397], [0.0, 0.0, 9.397], [-4.981, 4.981, 9.397], [-3.984, 1.992, 9.397], [0.996, 6.973, 9.397], [1.992, 3.984, 9.397], [-2.988, 8.965, 9.397], [-1.992, 5.977, 9.397], [2.988, 5.977, 9.313], [-3.984, 6.973, 9.313], [-0.996, 7.969, 9.313], [0.0, 4.981, 9.313], [0.996, 1.992, 9.313], [-5.977, 2.988, 9.313], [-2.988, 3.984, 9.313], [-1.992, 0.996, 9.313], [0.0, 4.981, 7.193], [0.996, 1.992, 7.193], [-3.984, 6.973, 7.193], [-2.988, 3.984, 7.193], [-1.992, 0.996, 7.193], [2.988, 5.977, 7.193], [-5.977, 2.988, 7.193], [-0.996, 7.969, 7.193], [0.0, 0.0, 7.0], [-2.988, 8.965, 7.0], [-3.984, 1.992, 7.0], [0.996, 6.973, 7.0], [-5.977, 7.969, 7.0], [-4.981, 4.981, 7.0], [-1.992, 5.977, 7.0], [-0.996, 2.988, 7.0]]}, "structure_after_dft": {"cell_A": [[3.984, 7.969, 0.0], [-7.969, 3.984, 0.0], [0.0, 0.0, 30.351]], "symbols": ["Bi", "I", "Bi", "O", "O", "I", "Bi", "I", "Bi", "O", "O", "I", "Bi", "I", "Bi", "O", "O", "I", "Bi", "I", "Bi", "O", "O", "I", "Bi", "I", "Bi", "O", "O", "I", "Hf", "Hf", "Hf", "Hf", "Hf", "Hf", "Hf", "Hf", "N", "N", "N", "N", "N", "N", "N", "N", "Hf", "Hf", "Hf", "Hf", "Hf", "Hf", "Hf", "Hf", "N", "N", "N", "N", "N", "N", "N", "N", "Hf", "Hf", "Hf", "Hf", "Hf", "Hf", "Hf", "Hf", "N", "N", "N", "N", "N", "N", "N", "N", "Hf", "Hf", "Hf", "Hf", "Hf", "Hf", "Hf", "Hf", "N", "N", "N", "N", "N", "N", "N", "N"], "positions_A": [[-3.958, 4.357, 21.419], [-1.962, 6.348, 23.252], [-1.951, 6.347, 18.995], [-3.942, 6.363, 20.136], [-1.974, 4.359, 20.141], [-4.073, 4.458, 16.901], [-3.95, 8.338, 21.418], [-1.958, 10.335, 23.244], [-1.95, 10.327, 18.99], [-3.953, 10.317, 20.14], [-1.94, 8.329, 20.148], [-3.861, 8.405, 16.894], [0.029, 0.362, 21.41], [2.017, 2.362, 23.245], [2.017, 2.367, 18.996], [0.019, 2.359, 20.146], [2.024, 0.37, 20.146], [0.021, 0.306, 16.972], [0.027, 4.348, 21.426], [2.026, 6.339, 23.248], [2.018, 6.332, 18.992], [0.024, 6.33, 20.152], [2.018, 4.352, 20.161], [-0.026, 4.199, 16.908], [0.034, 8.334, 21.426], [2.019, 10.328, 23.248], [2.011, 10.33, 18.998], [0.032, 10.335, 20.166], [2.014, 8.325, 20.14], [0.141, 8.326, 16.864], [0.99, 6.991, 13.904], [1.992, 3.991, 13.899], [-3.002, 8.964, 13.924], [-1.996, 5.973, 13.866], [-0.982, 2.996, 13.906], [0.002, 0.004, 13.936], [-4.976, 4.97, 13.925], [-3.984, 1.985, 13.909], [1.011, 2.001, 13.93], [-5.976, 2.976, 13.95], [-2.966, 3.973, 13.874], [-1.985, 1.01, 13.908], [-4.998, 9.974, 13.926], [-3.988, 6.954, 13.881], [-1.024, 7.962, 13.864], [0.001, 5.006, 13.844], [-1.992, 0.996, 11.595], [2.988, 5.977, 11.595], [-5.977, 2.988, 11.595], [-0.996, 7.969, 11.595], [0.0, 4.981, 11.595], [0.996, 1.992, 11.595], [-3.984, 6.973, 11.595], [-2.988, 3.984, 11.595], [1.992, 3.984, 11.778], [-4.981, 4.981, 11.778], [-1.992, 5.977, 11.778], [-0.996, 2.988, 11.778], [0.0, 0.0, 11.778], [-2.988, 8.965, 11.778], [-3.984, 1.992, 11.778], [0.996, 6.973, 11.778], [-0.996, 2.988, 9.469], [0.0, 0.0, 9.469], [-4.981, 4.981, 9.469], [-3.984, 1.992, 9.469], [0.996, 6.973, 9.469], [1.992, 3.984, 9.469], [-2.988, 8.965, 9.469], [-1.992, 5.977, 9.469], [2.988, 5.977, 9.335], [-3.984, 6.973, 9.335], [-0.996, 7.969, 9.335], [0.0, 4.981, 9.335], [0.996, 1.992, 9.335], [-5.977, 2.988, 9.335], [-2.988, 3.984, 9.335], [-1.992, 0.996, 9.335], [0.0, 4.981, 7.253], [0.996, 1.992, 7.253], [-3.984, 6.973, 7.253], [-2.988, 3.984, 7.253], [-1.992, 0.996, 7.253], [2.988, 5.977, 7.253], [-5.977, 2.988, 7.253], [-0.996, 7.969, 7.253], [0.0, 0.0, 7.071], [-2.988, 8.965, 7.071], [-3.984, 1.992, 7.071], [0.996, 6.973, 7.071], [-5.977, 7.969, 7.071], [-4.981, 4.981, 7.071], [-1.992, 5.977, 7.071], [-0.996, 2.988, 7.071]]}}, {"contact_thickness": "5 planes", "contact_strains": [-0.0133, -0.0133], "area_A2": 79.38, "weight": 0.5, "values": {"electron_barrier_eV": -0.956, "hole_barrier_eV": 2.899, "work_function_of_slab_underside_eV": 2.258, "vacuum_level_change_on_adding_sheet_eV": 1.662, "rigid_work_of_separation_J_per_m2": 0.963, "spacing_between_outer_planes_A": 3.046}, "largest_force_eV_per_A": 0.01, "structure_from_learned_potential": {"cell_A": [[3.984, 7.969, 0.0], [-7.969, 3.984, 0.0], [0.0, 0.0, 32.651]], "symbols": ["Bi", "I", "Bi", "O", "O", "I", "Bi", "I", "Bi", "O", "O", "I", "Bi", "I", "Bi", "O", "O", "I", "Bi", "I", "Bi", "O", "O", "I", "Bi", "I", "Bi", "O", "O", "I", "Hf", "Hf", "Hf", "Hf", "Hf", "Hf", "Hf", "Hf", "N", "N", "N", "N", "N", "N", "N", "N", "Hf", "Hf", "Hf", "Hf", "Hf", "Hf", "Hf", "Hf", "N", "N", "N", "N", "N", "N", "N", "N", "Hf", "Hf", "Hf", "Hf", "Hf", "Hf", "Hf", "Hf", "N", "N", "N", "N", "N", "N", "N", "N", "Hf", "Hf", "Hf", "Hf", "Hf", "Hf", "Hf", "Hf", "N", "N", "N", "N", "N", "N", "N", "N", "Hf", "Hf", "Hf", "Hf", "Hf", "Hf", "Hf", "Hf", "N", "N", "N", "N", "N", "N", "N", "N"], "positions_A": [[-3.944, 4.37, 23.791], [-1.947, 6.356, 25.65], [-1.95, 6.364, 21.376], [-3.937, 6.366, 22.526], [-1.959, 4.373, 22.531], [-4.07, 4.481, 19.301], [-3.945, 8.353, 23.791], [-1.947, 10.34, 25.65], [-1.952, 10.349, 21.367], [-3.94, 10.341, 22.526], [-1.945, 8.347, 22.526], [-3.843, 8.418, 19.291], [0.041, 0.384, 23.797], [2.033, 2.375, 25.65], [2.024, 2.376, 21.378], [0.032, 2.365, 22.541], [2.028, 0.386, 22.53], [0.02, 0.31, 19.333], [0.038, 4.375, 23.795], [2.032, 6.353, 25.65], [2.034, 6.359, 21.378], [0.038, 6.357, 22.533], [2.037, 4.366, 22.539], [0.007, 4.244, 19.369], [0.036, 8.357, 23.791], [2.033, 10.343, 25.649], [2.033, 10.342, 21.382], [0.042, 10.349, 22.539], [2.037, 8.342, 22.529], [0.136, 8.363, 19.328], [0.989, 6.994, 16.129], [1.993, 3.99, 16.131], [-3.013, 8.961, 16.166], [-1.996, 5.973, 16.102], [-0.976, 2.998, 16.131], [0.008, 0.009, 16.191], [-4.966, 4.962, 16.167], [-3.987, 1.978, 16.14], [1.015, 2.002, 16.241], [-5.973, 2.974, 16.259], [-2.963, 3.971, 16.195], [-1.983, 1.011, 16.222], [-4.996, 9.975, 16.235], [-3.985, 6.954, 16.2], [-1.019, 7.961, 16.199], [0.004, 5.003, 16.183], [-1.992, 0.996, 13.91], [2.988, 5.977, 13.91], [-5.977, 2.988, 13.91], [-0.996, 7.969, 13.91], [0.0, 4.981, 13.91], [0.996, 1.992, 13.91], [-3.984, 6.973, 13.91], [-2.988, 3.984, 13.91], [1.992, 3.984, 13.968], [-4.981, 4.981, 13.968], [-1.992, 5.977, 13.968], [-0.996, 2.988, 13.968], [0.0, 0.0, 13.968], [-2.988, 8.965, 13.968], [-3.984, 1.992, 13.968], [0.996, 6.973, 13.968], [-0.996, 2.988, 11.667], [0.0, 0.0, 11.667], [-4.981, 4.981, 11.667], [-3.984, 1.992, 11.667], [0.996, 6.973, 11.667], [1.992, 3.984, 11.667], [-2.988, 8.965, 11.667], [-1.992, 5.977, 11.667], [2.988, 5.977, 11.638], [-3.984, 6.973, 11.638], [-0.996, 7.969, 11.638], [0.0, 4.981, 11.638], [0.996, 1.992, 11.638], [-5.977, 2.988, 11.638], [-2.988, 3.984, 11.638], [-1.992, 0.996, 11.638], [0.0, 4.981, 9.385], [0.996, 1.992, 9.385], [-3.984, 6.973, 9.385], [-2.988, 3.984, 9.385], [-1.992, 0.996, 9.385], [2.988, 5.977, 9.385], [-5.977, 2.988, 9.385], [-0.996, 7.969, 9.385], [0.0, 0.0, 9.383], [-2.988, 8.965, 9.383], [-3.984, 1.992, 9.383], [0.996, 6.973, 9.383], [-5.977, 7.969, 9.383], [-4.981, 4.981, 9.383], [-1.992, 5.977, 9.383], [-0.996, 2.988, 9.383], [0.996, 6.973, 7.218], [1.992, 3.984, 7.218], [-2.988, 8.965, 7.218], [-1.992, 5.977, 7.218], [-0.996, 2.988, 7.218], [0.0, 0.0, 7.218], [-4.981, 4.981, 7.218], [-3.984, 1.992, 7.218], [0.996, 1.992, 7.0], [-5.977, 2.988, 7.0], [-2.988, 3.984, 7.0], [-1.992, 0.996, 7.0], [2.988, 5.977, 7.0], [-3.984, 6.973, 7.0], [-0.996, 7.969, 7.0], [0.0, 4.981, 7.0]]}, "structure_after_dft": {"cell_A": [[3.984, 7.969, 0.0], [-7.969, 3.984, 0.0], [0.0, 0.0, 32.651]], "symbols": ["Bi", "I", "Bi", "O", "O", "I", "Bi", "I", "Bi", "O", "O", "I", "Bi", "I", "Bi", "O", "O", "I", "Bi", "I", "Bi", "O", "O", "I", "Bi", "I", "Bi", "O", "O", "I", "Hf", "Hf", "Hf", "Hf", "Hf", "Hf", "Hf", "Hf", "N", "N", "N", "N", "N", "N", "N", "N", "Hf", "Hf", "Hf", "Hf", "Hf", "Hf", "Hf", "Hf", "N", "N", "N", "N", "N", "N", "N", "N", "Hf", "Hf", "Hf", "Hf", "Hf", "Hf", "Hf", "Hf", "N", "N", "N", "N", "N", "N", "N", "N", "Hf", "Hf", "Hf", "Hf", "Hf", "Hf", "Hf", "Hf", "N", "N", "N", "N", "N", "N", "N", "N", "Hf", "Hf", "Hf", "Hf", "Hf", "Hf", "Hf", "Hf", "N", "N", "N", "N", "N", "N", "N", "N"], "positions_A": [[-3.943, 4.37, 23.69], [-1.954, 6.364, 25.518], [-1.948, 6.365, 21.275], [-3.938, 6.374, 22.423], [-1.963, 4.375, 22.427], [-4.068, 4.478, 19.24], [-3.946, 8.352, 23.691], [-1.949, 10.349, 25.513], [-1.951, 10.348, 21.274], [-3.943, 10.341, 22.426], [-1.938, 8.349, 22.429], [-3.847, 8.418, 19.233], [0.038, 0.384, 23.693], [2.027, 2.378, 25.515], [2.024, 2.378, 21.278], [0.028, 2.37, 22.437], [2.025, 0.391, 22.434], [0.02, 0.327, 19.273], [0.038, 4.371, 23.694], [2.033, 6.356, 25.518], [2.033, 6.356, 21.275], [0.035, 6.354, 22.432], [2.032, 4.371, 22.444], [-0.004, 4.248, 19.268], [0.038, 8.353, 23.694], [2.028, 10.346, 25.517], [2.026, 10.343, 21.278], [0.041, 10.354, 22.445], [2.029, 8.343, 22.428], [0.128, 8.367, 19.226], [0.99, 6.989, 16.164], [1.991, 3.988, 16.16], [-3.007, 8.959, 16.19], [-1.995, 5.973, 16.136], [-0.982, 2.998, 16.165], [0.003, 0.007, 16.206], [-4.967, 4.968, 16.191], [-3.985, 1.979, 16.172], [1.01, 2.0, 16.253], [-5.975, 2.976, 16.268], [-2.967, 3.973, 16.213], [-1.987, 1.008, 16.238], [-4.996, 9.971, 16.252], [-3.987, 6.956, 16.219], [-1.019, 7.96, 16.209], [0.001, 5.002, 16.19], [-1.992, 0.996, 13.955], [2.988, 5.977, 13.955], [-5.977, 2.988, 13.955], [-0.996, 7.969, 13.955], [0.0, 4.981, 13.955], [0.996, 1.992, 13.955], [-3.984, 6.973, 13.955], [-2.988, 3.984, 13.955], [1.992, 3.984, 13.985], [-4.981, 4.981, 13.985], [-1.992, 5.977, 13.985], [-0.996, 2.988, 13.985], [0.0, 0.0, 13.985], [-2.988, 8.965, 13.985], [-3.984, 1.992, 13.985], [0.996, 6.973, 13.985], [-0.996, 2.988, 11.698], [0.0, 0.0, 11.698], [-4.981, 4.981, 11.698], [-3.984, 1.992, 11.698], [0.996, 6.973, 11.698], [1.992, 3.984, 11.698], [-2.988, 8.965, 11.698], [-1.992, 5.977, 11.698], [2.988, 5.977, 11.699], [-3.984, 6.973, 11.699], [-0.996, 7.969, 11.699], [0.0, 4.981, 11.699], [0.996, 1.992, 11.699], [-5.977, 2.988, 11.699], [-2.988, 3.984, 11.699], [-1.992, 0.996, 11.699], [0.0, 4.981, 9.44], [0.996, 1.992, 9.44], [-3.984, 6.973, 9.44], [-2.988, 3.984, 9.44], [-1.992, 0.996, 9.44], [2.988, 5.977, 9.44], [-5.977, 2.988, 9.44], [-0.996, 7.969, 9.44], [0.0, 0.0, 9.449], [-2.988, 8.965, 9.449], [-3.984, 1.992, 9.449], [0.996, 6.973, 9.449], [-5.977, 7.969, 9.449], [-4.981, 4.981, 9.449], [-1.992, 5.977, 9.449], [-0.996, 2.988, 9.449], [0.996, 6.973, 7.29], [1.992, 3.984, 7.29], [-2.988, 8.965, 7.29], [-1.992, 5.977, 7.29], [-0.996, 2.988, 7.29], [0.0, 0.0, 7.29], [-4.981, 4.981, 7.29], [-3.984, 1.992, 7.29], [0.996, 1.992, 7.08], [-5.977, 2.988, 7.08], [-2.988, 3.984, 7.08], [-1.992, 0.996, 7.08], [2.988, 5.977, 7.08], [-3.984, 6.973, 7.08], [-0.996, 7.969, 7.08], [0.0, 4.981, 7.08]]}}], "notes_on_the_results": {"notes": ["in the slab's own method the sheet's conduction edge lies at −0.77 eV from the Fermi level, so with 0.1 eV of smearing electrons enter that band and hold the Fermi level there; the electron barrier uses HSE06's edge with its spin–orbit shift, which lies at −0.16 eV from that one", "a negative electron barrier means that there is none, and its size is overstated, by up to 0.16 eV, since in the slab's own method, which has no spin–orbit coupling, that band begins to fill so much later", "the sheet is chemically bound, by over 1 J/m², so mixed states may lie in its gap, and the barriers only say where the free sheet's edges would lie"]}, "run_times": ["starting structure from the learned potential PET-MAD, 2 runs (94 to 110 atoms): 34 to 36 s each on 16 vCPUs (AMD EPYC).", "r²SCAN+rVV10 relaxation in our DFT code (94 atoms): 727 s on 16 vCPUs (AMD EPYC).", "r²SCAN+rVV10 single point in our DFT code, 2 runs (94 to 110 atoms): 203 to 307 s each on 60 vCPUs (Intel Xeon).", "r²SCAN+rVV10 single points on the whole and its two parts in our DFT code (94 atoms): 421 s on 16 vCPUs (Intel Xeon).", "r²SCAN+rVV10 relaxation in our DFT code (110 atoms): 562 s on 60 vCPUs (AMD EPYC).", "r²SCAN+rVV10 single points on the whole and its two parts in our DFT code (110 atoms): 322 s on 60 vCPUs (Intel Xeon).", "HSE06 run on the free sheet of BiOI for its spin–orbit shifts, without the coupling, started from r²SCAN, in our DFT code (6 atoms): 30 s on 16 vCPUs (Intel Xeon).", "HSE06 run on the free sheet of BiOI for its spin–orbit shifts, with the coupling, started from r²SCAN, in our DFT code (6 atoms): 369 s on 16 vCPUs (Intel Xeon)."]}